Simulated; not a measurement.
{"formula": "SrIrCl6", "space_group": "C2/m", "property": "magnetic ground state among collinear orders", "method": {"name": "r²SCAN+rVV10", "program": "The DFT code, and the DFT code for spin–orbit coupling, in r²SCAN's locally collinear form", "known_error": "On oxides and halides that come out as metals without a U in our tests, it told rightly whether a magnet has a net moment or is an antiferromagnet in 25 of 44, and gave moments to 32 of 38 that have no magnetic order. Its competing phases and elements may have used any of our builds. Put on one zero, their energies agreed within 0.13 meV per atom in nine of ten, but about one magnetic run in fifty ended in another state."}, "notes": ["The moments are spins alone, and a site's is that within a sphere whose radius is about 0.4 of its atom's shortest bond. That holds only a third to three quarters of a 4d or 5d ion's spin.", "A label such as Cl1 counts that element's sites, in the structure's order.", "The values with spin–orbit coupling rest on a further run, with no atom moved and the spins started along c. All the others leave it out.", "The ground state's two gaps alone don't show whether spin–orbit coupling has inverted the bands.", "Without a U, r²SCAN+rVV10 can turn an insulating oxide or halide with moments into a metal.", "The magnetic orders were compared without spin–orbit coupling, which is strong on Ir, and can change which is lowest.", "r²SCAN+rVV10 can give a metal moments that are too large, or that the real one lacks, and can choose the wrong order."], "caution": "Some of these results are doubtful; see the notes after them.", "structure": {"cell": {"a": 7.643, "b": 8.507, "c": 6.718, "beta": 114.89}, "sites": [["Sr", "2a", 0, 0, 0], ["Ir", "2d", 0, 0.5, 0.5], ["Cl", "4i", 0.2023, 0, 0.5028], ["Cl", "8j", 0.1135, 0.3142, 0.7821]], "relaxed_in": "r²SCAN+rVV10", "starting_structure": "a calculated one, made by putting other elements into a structure from the Materials Project or the Crystallography Open Database and relaxing it with the learned potential PET-OMat"}, "values": {"magnetic_order": "ferromagnetic", "kind_of_order_is_decided_in_this_method": false, "net_moment_μB_per_formula_unit": 1.0, "magnetisation_T": 0.059, "site_moments_μB": {"Ir": 0.49, "Cl1": 0.1}, "spin_polarisation_at_fermi_level_percent": -100, "whole_band_gap_of_the_insulating_spin_eV": 2.13, "with_spin_orbit": {"sizes_of_spin_moments_μB": {"Ir": 0.25}, "net_spin_moment_μB_per_formula_unit": 0.53}, "without_it_on_the_same_k_points": {"sizes_of_spin_moments_μB": {"Ir": 0.5}, "net_spin_moment_μB_per_formula_unit": 1.0}, "list_of_orders_from_another_structure_or_filling": [{"order": "parallel spins", "energy_meV_per_magnetic_atom": 0}, {"order": "spins opposed in 1/6 of the Ir–Ir pairs at 5.92 Å", "energy_meV_per_magnetic_atom": 7.1}, {"order": "spins opposed in 1/3 of the Ir–Ir pairs at 5.92 Å", "energy_meV_per_magnetic_atom": 20}, {"order": "spins opposed in half of the Ir–Ir pairs at 5.92 Å", "energy_meV_per_magnetic_atom": 29}, {"order": "spins opposed in all of the Ir–Ir pairs at 5.92 Å (0.4 μB on Ir)", "energy_meV_per_magnetic_atom": 64}]}, "ground_state": {"method": "r²SCAN+rVV10", "program": "The DFT code, and the DFT code for spin–orbit coupling, in r²SCAN's locally collinear form", "energy_above_hull_meV_per_atom": 70}, "notes_on_the_results": {"notes": ["By their coarse meshes of k-points, the list's energies can be several meV off.", "The runs in the list of orders had another structure, spin state or filling of the orbitals than the ground state, so their energies don't measure the coupling of its spins.", "The polarisation is averaged over about 0.1 eV, and is negative since it favours the minority spin.", "The crystal's relaxation began in space group R-3m with 8 atoms in the primitive cell, and didn't keep that symmetry.", "The crystal lies 70 meV per atom above another structure of this formula, one built by analogy with a form of BaIrCl₆, in space group C2/c.", "The magnetic order is undecided, since the lowest states are too close to rank with confidence. One of them has opposed spins and no net moment, and the values are for another.", "This is the lowest state found from 13 collinear starts. The list's distances and energies, per Ir, are from rougher runs with fewer k-points, on the structure to which parallel spins first relaxed. With the two compared states relaxed and with the full k-points, the best other state of short period (spins opposed in 1/3 of the pairs at 5.92 Å) lies 0.6 meV per Ir higher. An order that turns over less often, as with two layers up and two down, or unevenly, as with one spin in four, lies closer to parallel spins, at +0.3 meV per Ir with the full k-points, but isn't counted as the best other state. The list leaves out further states, from +40 up.", "Parallel spins gain 19.4 meV per Ir on leaving the crystal's symmetry, under which the electrons share a degenerate level's orbitals equally. That comes from filling some of those orbitals rather than others, together with the distortion, and mostly from the filling if the atoms hardly move.", "It is a half-metal, with its gap in the majority spin.", "The run with the coupling has a gap of 0.36 eV, and the ground state has none without it, where one under 0.05 eV counts as none. The spins' common axis was held where it started, and another may be lower in energy.", "With spin–orbit coupling, Ir's spin density can point many ways within each atom, and r²SCAN has no unique form for that. The run with it takes the locally collinear form, which follows the spin's direction at each point. The gap and Ir's spin can depend strongly on that choice, and on the code. The projected form, which is the DFT code's default and takes only the spin along one axis, tends to give narrower gaps, and the multicollinear form wider ones. None is known to be the most accurate.", "The integral of the spin density's size, whatever its direction, is 1.04 μB per formula unit with the coupling and 1.09 without it."]}}